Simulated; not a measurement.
{"title": "On fluorinated bixbyite Y₂O₃(111), with 3.1 F per nm², one Y atom takes 3 NMe₂ in exchange for the surface's halide", "sort": "ligand exchange", "process": "A model of a step in thermal atomic layer etching. Materials and reagents are varied systematically, so this pair needn't be a known or workable etch.", "surface": "fluorinated bixbyite Y₂O₃(111), with 3.1 F per nm². The reacting atom is one of the top Y atoms, chosen for its bonds to F. It starts with 3 O and 3 F as neighbours, of which no F is terminal.", "notation": "Each energy is that of its equation's right side less the left, so it's negative where energy is released. What isn't in square brackets is a gas. NMe₂ is dimethylamide.", "series": [{"series": "On fluorides and fluorinated surfaces, a metal atom takes 3 NMe₂ in exchange for the surface's halide", "what_changes": "the surface", "here": "fluorinated bixbyite Y₂O₃(111), with 3.1 F per nm²"}, {"series": "On fluorinated bixbyite Y₂O₃(111), with 3.1 F per nm², one Y atom takes 3 of an anionic ligand in exchange for the surface's halide", "what_changes": "the ligand", "here": "NMe₂"}, {"series": "On fluorinated bixbyite Y₂O₃(111), with 3.1 F per nm², one Y atom takes one NMe₂ after another", "what_changes": "their number", "here": 3}, {"series": "On fluorides and fluorinated surfaces, a metal atom takes as many NMe₂ as its valence", "what_changes": "the surface", "here": "fluorinated bixbyite Y₂O₃(111), with 3.1 F per nm²"}], "method": {"slab": "The slab was cut from the bulk crystal, with 3 trilayers, of which the lowest is held. Some of the top layer's O were each exchanged for two F, at places that were sought with the learned potential PET-MAD and ranked in r²SCAN+rVV10. Its back has the same ending, which is held too. For this record DFT relaxed all but the 43 held atoms of the slab's 126 (Y₄₈O₆₆F₁₂), in a periodic cell of 14.97 by 14.97 Å at 120° (1.94 nm²) that is 27.5 Å high.", "dft": "Plane-wave PAW DFT in our DFT code, with a cutoff of 570 eV (around which the plane waves fade out), the Γ point alone, Gaussian smearing of 0.02 eV and a dipole correction. Each gas is one molecule in a box, at the same cutoff. Structures were converged on r²SCAN+rVV10's own forces, to 0.03 eV/Å unless a doubt says otherwise, by our optimiser, in which a learned potential only chooses the next point. Each energy is then a single point with a search for lower electronic states, magnetic ones included. The values in HSE06-D3(BJ), rev-vdW-DF2, RPBE and ωB97M-V are such single points on r²SCAN+rVV10's structures, and not those methods' own minima or saddles. RPBE has no dispersion term, so can put a state that dispersion binds, as it does a large adsorbed molecule, far too high.", "search": "Each changed surface was searched with the potential PET-MAD-S 1.6, learned from r²SCAN without spin, with D3(BJ) added, in 432 to 528 relaxations from random starts, short hot dynamics, ligands placed anew and hops of anions. Only forms in which every ligand is whole and bonded to the reacting atom, and no other metal atom has moved by over 1.6 Å, were counted. Those counts include a deeper search, from new starts and with more moves of anions, for the surface with 2 NMe₂ on its Y atom and 2 F fewer, the surface with 3 NMe₂ on its Y atom and 3 F fewer and the surface without its Y atom and 3 F. The vacancy was also searched without the limit on moves, which found nothing over 0.1 eV below the given form. More starts were then made from these states' forms and their relatives' (with other ligands, or more or fewer, on this slab or a like one), and most were first relaxed and ranked with a second learned potential. Such a start led DFT to the given form of [the surface without its Y atom and 3 F]. This record's counts and times leave out that ranking, and the starts that weren't kept. Molecules' shapes and spins were searched with the learned potential OrbMol-v2. DFT relaxed the lowest one or few of each, and its own lowest is given. A lower form may exist."}, "known_errors": ["This sort missed our check against the temperatures at which chlorosilanes and TiCl₄ begin to etch fluoride powders, which tests only an order. Over 17 cases, the energy of an atom's whole removal from one flat face in r²SCAN+rVV10 put 28 of 38 like pairs (74%) in the measured order, where the mark was 75% and chance gives 50%. Those cases rest on seven slabs, and no other ligand or sort of surface was tested.", "A search with twice the effort and another seed led DFT to a form of one of the changed surfaces over 0.1 eV lower in 11 of 46 repeated cases (by up to 1.33 eV). Those repeats were made without any deeper search. On halides, slabs with 1.5 to 2.1 times the atoms changed 12 cases' energies by 0.076 eV on average (2.1% of their mean size), and by at most 0.22. VASP, on the same structures and where it found the same total moments, changed 26 cases' energies by 0.035 eV on average (1.3% of their mean size), and by at most 0.18. A finer k-mesh changed 24 cases' energies by 0.007 eV on average (0.2% of their mean size), and by at most 0.08.", "With two or more ligands on the atom, one search alone can miss a far lower form. ", "Molecules and crystals passed our check of the changes between like cases, against measured or tabulated enthalpies, which include the vibrations that these energies lack. r²SCAN+rVV10's mean errors, with their shares of the enthalpies' mean size, were 0.17 eV (5%) for 19 sublimations of halides, 0.10 eV (9%) for 13 gaseous dimers and adducts, 0.31 eV (33%) for 9 gas reactions that each exchange two to four F for Cl (half of it from InF₃ alone) and 0.33 eV (35%) for 4 reactions that form gaseous acetylacetonates. In the first two groups its values mostly lie above the enthalpies. On r²SCAN+rVV10's structures the four shares were 4, 8, 50 and 52% in HSE06-D3(BJ); 11, 10, 39 and 46% in rev-vdW-DF2; 43, 42, 41 and 53% in RPBE; 4, 5, 35 and 24% in ωB97M-V.", "Energies are electronic ones, extrapolated to no smearing, with no zero-point, thermal or entropy terms and no spin–orbit coupling. They hold for this slab and coverage, and the slab's size wasn't varied for this case.", "These are differences between minima. No barrier was calculated, nor any decomposition of the ligands, and each gas is the one written molecule, though some would condense or form larger ones."], "values": [{"quantity": "energy to take up the last ligand from its acid", "definition": "[the surface with 2 NMe₂ on its Y atom and 2 F fewer] + HNMe₂ → [the surface with 3 NMe₂ on its Y atom and 3 F fewer] + HF", "eV": {"r²SCAN+rVV10": 2.33, "HSE06-D3(BJ)": 2.26, "rev-vdW-DF2": 2.32, "RPBE": 3.11, "ωB97M-V": 2.27}, "agreement": "The 4 methods with dispersion agree on the sign, and span 0.07 eV, or 3% of r²SCAN+rVV10's value. RPBE, without dispersion, has the same sign as r²SCAN+rVV10."}, {"quantity": "energy for the atom to leave with its ligands", "definition": "[the surface with 3 NMe₂ on its Y atom and 3 F fewer] → [the surface without its Y atom and 3 F] + Y(NMe₂)₃", "eV": {"r²SCAN+rVV10": 6.46, "HSE06-D3(BJ)": 6.4, "rev-vdW-DF2": 5.49, "RPBE": 1.94, "ωB97M-V": 6.93}, "agreement": "The 4 methods with dispersion agree on the sign, and span 1.44 eV, or 22% of r²SCAN+rVV10's value. RPBE, without dispersion, has the same sign as r²SCAN+rVV10."}, {"quantity": "energy for the atom to leave as its plain halide", "definition": "[the starting surface] → [the surface without its Y atom and 3 F] + YF₃", "eV": {"r²SCAN+rVV10": 8.57, "HSE06-D3(BJ)": 8.31, "rev-vdW-DF2": 7.67, "RPBE": 5.84, "ωB97M-V": 8.84}, "agreement": "The 4 methods with dispersion agree on the sign, and span 1.17 eV, or 14% of r²SCAN+rVV10's value. RPBE, without dispersion, has the same sign as r²SCAN+rVV10."}, {"quantity": "energy of the whole removal from this site", "definition": "[the starting surface] + 3 HNMe₂ → [the surface without its Y atom and 3 F] + Y(NMe₂)₃ + 3 HF", "eV": {"r²SCAN+rVV10": 12.93, "HSE06-D3(BJ)": 12.5, "rev-vdW-DF2": 11.91, "RPBE": 10.42, "ωB97M-V": 13.27}, "agreement": "The 4 methods with dispersion agree on the sign, and span 1.36 eV, or 11% of r²SCAN+rVV10's value. RPBE, without dispersion, has the same sign as r²SCAN+rVV10."}, {"quantity": "energy to take up the last ligand from another reagent", "definition": "[the surface with 2 NMe₂ on its Y atom and 2 F fewer] + Ga(NMe₂)₃ → [the surface with 3 NMe₂ on its Y atom and 3 F fewer] + GaF(NMe₂)₂", "eV": {"r²SCAN+rVV10": 1.59, "HSE06-D3(BJ)": 1.58, "rev-vdW-DF2": 1.62, "RPBE": 2.2, "ωB97M-V": 1.57}, "agreement": "The 4 methods with dispersion agree on the sign, and span 0.05 eV, or 3% of r²SCAN+rVV10's value. RPBE, without dispersion, has the same sign as r²SCAN+rVV10."}, {"quantity": "energy of the whole removal from this site by that reagent", "definition": "[the starting surface] + 3 Ga(NMe₂)₃ → [the surface without its Y atom and 3 F] + Y(NMe₂)₃ + 3 GaF(NMe₂)₂", "eV": {"r²SCAN+rVV10": 10.72, "HSE06-D3(BJ)": 10.45, "rev-vdW-DF2": 9.83, "RPBE": 7.69, "ωB97M-V": 11.17}, "agreement": "The 4 methods with dispersion agree on the sign, and span 1.34 eV, or 12% of r²SCAN+rVV10's value. RPBE, without dispersion, has the same sign as r²SCAN+rVV10."}], "notes": ["In the search for the surface with 2 NMe₂ on its Y atom and 2 F fewer, the learned potential met a form 0.98 eV below its own lowest, in which a ligand was no longer bonded to the reacting atom, and which DFT didn't calculate. That form was passed over, so the state may be metastable.", "In the search for the surface with 3 NMe₂ on its Y atom and 3 F fewer, the learned potential met a form 1.32 eV below its own lowest, in which a ligand was no longer bonded to the reacting atom, and which DFT didn't calculate. That form was passed over, so the state may be metastable."], "states": {"about": "All of these are r²SCAN+rVV10's, unless a key names another method. An atom's number is its place in the cell, and a bonded neighbour is any atom within about 1.3 times the sum of the covalent radii. A slab's gap and edges are those of the whole thin slab at its k-points, surface states and underside included, so they aren't the material's own. Where a molecule has no bound empty level, its LUMO is a state of its box. The dipole is the whole cell's, and is positive where its positive end is on top. Numbers differ from state to state. Positions are those of the reacting atom, its ligands and their bonded neighbours, or of the atoms around a vacancy, with the vacuum along +z.", "each": [{"state": "the starting surface", "formula": "Y₄₈O₆₆F₁₂", "bonded_neighbours_Å": {"Y102": "O86 2.19, O85 2.19, O84 2.19, F121 2.33, F123 2.33, F122 2.33"}, "bonds_that_tie_it_to_the_surface_Å": {"Y102": [2.19, 2.19, 2.19, 2.33, 2.33, 2.33]}, "bader_charges_e": {"Y102": 2.26}, "gap_eV": {"r²SCAN+rVV10": 4.25, "HSE06-D3(BJ)": 5.17}, "band_edges_from_the_vacuum_eV": {"r²SCAN+rVV10": {"highest_filled": -6.06, "lowest_empty": -1.8}, "HSE06-D3(BJ)": {"highest_filled": -6.75, "lowest_empty": -1.59}}, "dipole_e_Å": 0.07, "positions_Å": "O84 9.13 14.06 12.33; O85 7.61 10.98 12.33; O86 5.71 13.84 12.33; Y102 7.48 12.96 13.26; F121 7.43 14.99 14.40; F122 9.27 11.99 14.40; F123 5.75 11.90 14.40"}, {"state": "the surface with 2 NMe₂ on its Y atom and 2 F fewer", "formula": "Y₄₈C₄H₁₂N₂O₆₆F₁₀", "other_starts_relaxed_by_dft_lie_higher_by_eV": [0.0, 0.0, 0.0], "bonded_neighbours_Å": {"Y102": "O84 2.17, O85 2.21, O86 2.22, H137 2.39, F121 2.42, N125 2.50, N134 2.62, C135 2.90"}, "bonds_that_tie_it_to_the_surface_Å": {"Y102": [2.17, 2.21, 2.22, 2.42]}, "ligands'_bonds_to_metal_atoms_Å": ["NMe₂: N125–Y100 2.73, N125–Y102 2.50, N125–Y110 2.71, C126–Y110 2.71", "NMe₂: N134–Y101 2.54, N134–Y102 2.62, N134–Y111 2.72"], "rise_from_its_starting_place_Å": 0.12, "bader_charges_e": {"Y102": 2.19, "N125": -1.29, "N134": -1.29, "sum over the ligands": -1.53}, "gap_eV": {"r²SCAN+rVV10": 3.54, "HSE06-D3(BJ)": 4.38}, "dipole_e_Å": 0.31}, {"state": "the surface with 3 NMe₂ on its Y atom and 3 F fewer", "formula": "Y₄₈C₆H₁₈N₃O₆₆F₉", "other_starts_relaxed_by_dft_lie_higher_by_eV": [0.0, 0.0, 0.0], "bonded_neighbours_Å": {"Y102": "O84 2.19, O85 2.19, O86 2.19, N124 2.68, N133 2.69, N142 2.70"}, "bonds_that_tie_it_to_the_surface_Å": {"Y102": [2.19, 2.19, 2.19]}, "ligands'_bonds_to_metal_atoms_Å": ["NMe₂: N124–Y100 2.60, N124–Y102 2.68, N124–Y110 2.64, C125–Y110 2.72, C126–Y100 2.84", "NMe₂: N133–Y101 2.59, N133–Y102 2.69, N133–Y111 2.64, C134–Y101 2.84, C135–Y111 2.71", "NMe₂: N142–Y99 2.59, N142–Y102 2.70, N142–Y109 2.64, C143–Y99 2.84, C144–Y109 2.72"], "rise_from_its_starting_place_Å": 0.24, "bader_charges_e": {"Y102": 2.18, "N124": -1.29, "N133": -1.29, "N142": -1.29, "sum over the ligands": -2.32}, "gap_eV": {"r²SCAN+rVV10": 3.63, "HSE06-D3(BJ)": 4.48}, "band_edges_from_the_vacuum_eV": {"r²SCAN+rVV10": {"highest_filled": -5.07, "lowest_empty": -1.44}, "HSE06-D3(BJ)": {"highest_filled": -5.68, "lowest_empty": -1.2}}, "dipole_e_Å": 0.45, "positions_Å": "O84 9.07 14.03 12.44; O85 7.62 11.05 12.44; O86 5.76 13.79 12.44; Y99 5.61 9.90 13.19; Y100 11.07 12.86 13.19; Y101 5.77 16.11 13.19; Y102 7.49 12.96 13.50; Y109 3.80 13.10 13.55; Y110 9.20 9.70 13.55; Y111 9.45 16.08 13.55; N124 9.45 11.90 14.98; C125 8.59 11.06 15.81; C126 10.53 12.28 15.91; H127 9.13 10.20 16.25; H128 7.72 10.67 15.28; H129 8.18 11.61 16.68; H130 11.14 11.41 16.21; H131 10.12 12.71 16.84; H132 11.22 13.04 15.54; N133 7.41 15.20 14.98; C134 6.54 15.94 15.92; C135 8.57 14.88 15.81; H136 5.54 16.16 15.54; H137 6.99 16.90 16.22; H138 6.37 15.36 16.83; H139 9.34 14.32 15.28; H140 8.30 14.25 16.68; H141 9.05 15.78 16.25; N142 5.56 11.77 14.98; C143 5.36 10.65 15.92; C144 5.30 12.94 15.81; H145 4.31 10.58 16.24; H146 5.96 10.78 16.83; H147 5.64 9.66 15.54; H148 4.28 12.91 16.27; H149 5.40 13.88 15.27; H150 5.99 13.02 16.67"}, {"state": "HNMe₂", "formula": "C₂H₇N", "bonded_neighbours_Å": {"H1": "N2 1.01"}, "bader_charges_e": {"H1": 0.34, "N2": -1.03}}, {"state": "HF", "formula": "HF", "bonded_neighbours_Å": {"H1": "F2 0.92"}, "bader_charges_e": {"H1": 0.72, "F2": -0.72}}, {"state": "the surface without its Y atom and 3 F", "formula": "Y₄₇O₆₆F₉", "other_starts_relaxed_by_dft_lie_higher_by_eV": [0.17, 0.38, 0.61], "bonded_neighbours_Å": {"O85": "Y109 2.07, Y61 2.15, Y99 2.30", "O84": "Y110 2.07, Y59 2.15, Y100 2.30", "O86": "Y108 2.07, Y60 2.15, Y101 2.31", "F121": "Y109 2.23, Y100 2.24", "F122": "Y108 2.23, Y99 2.24", "F120": "Y110 2.23, Y101 2.24", "Y110": "O84 2.07, O117 2.23, O88 2.24, O92 2.28, F120 2.23", "Y108": "O86 2.07, O119 2.23, O89 2.23, O90 2.28, F122 2.23"}, "gap_eV": {"r²SCAN+rVV10": 3.64, "HSE06-D3(BJ)": 4.48}, "dipole_e_Å": 0.29, "positions_Å": "O84 9.35 14.15 12.23; O85 7.58 10.74 12.23; O86 5.52 13.98 12.23; Y108 4.05 13.18 13.46; Y110 9.39 15.81 13.46; F120 7.50 15.48 14.60; F121 9.66 11.68 14.60; F122 5.29 11.71 14.60"}, {"state": "Y(NMe₂)₃", "formula": "YC₆H₁₈N₃", "other_starts_relaxed_by_dft_lie_higher_by_eV": [0.0], "bonded_neighbours_Å": {"Y1": "N20 2.16, N2 2.16, N11 2.16, C4 2.97, C13 2.97, C21 2.97"}, "bader_charges_e": {"Y1": 2.05, "N2": -1.28, "N11": -1.28, "N20": -1.28}, "homo_lumo_gap_eV": {"r²SCAN+rVV10": 2.88, "HSE06-D3(BJ)": 3.5}, "positions_Å": "Y1 10.33 8.01 10.04; N2 11.02 9.04 8.27; C3 12.20 9.67 7.76; C4 9.93 9.14 7.33; H5 12.04 10.74 7.53; H6 12.55 9.21 6.82; H7 13.02 9.62 8.48; H8 10.16 8.67 6.36; H9 9.65 10.19 7.11; H10 9.02 8.65 7.71; N11 8.21 7.90 10.43; C12 6.96 8.36 9.88; C13 7.99 7.15 11.65; H14 6.41 9.00 10.59; H15 6.29 7.52 9.63; H16 7.13 8.94 8.97; H17 7.36 6.26 11.50; H18 7.51 7.75 12.44; H19 8.94 6.79 12.07; N20 11.72 7.66 11.65; C21 13.07 7.77 11.16; C22 11.72 7.37 13.07; H23 13.66 6.85 11.31; H24 13.64 8.59 11.64; H25 13.08 7.97 10.07; H26 12.24 8.16 13.65; H27 12.22 6.42 13.30; H28 10.70 7.31 13.45"}, {"state": "YF₃", "formula": "YF₃", "bonded_neighbours_Å": {"Y1": "F2 1.99, F4 1.99, F3 1.99"}, "bader_charges_e": {"Y1": 2.32, "F4": -0.77}}, {"state": "Ga(NMe₂)₃", "formula": "GaC₆H₁₈N₃", "bonded_neighbours_Å": {"Ga1": "N11 1.81, N20 1.81, N2 1.81"}, "bader_charges_e": {"Ga1": 1.65, "N20": -1.27}}, {"state": "GaF(NMe₂)₂", "formula": "GaC₄H₁₂N₂F", "bonded_neighbours_Å": {"Ga1": "F2 1.76, N3 1.79, N12 1.79"}, "bader_charges_e": {"Ga1": 1.75, "F2": -0.75, "N12": -1.28}}]}, "run_times": ["r²SCAN+rVV10 relaxation in our DFT code, with the learned potential PET-MAD choosing the steps, 15 runs (122 to 150 atoms): 54 to 310 s each on 16 vCPUs (AMD EPYC, AMD EPYC 9755, Intel Xeon).", "r²SCAN+rVV10 single point in our DFT code, with a search for lower electronic states, 15 runs (122 to 150 atoms): 121 to 385 s each on 16 vCPUs (AMD EPYC, AMD EPYC 9755, Intel Xeon, Intel Xeon 6975P-C).", "search for low forms with the learned potential PET-MAD and D3(BJ), 9 runs (122 to 150 atoms): 1,302 to 4,809 s each on 16 vCPUs (AMD EPYC, Intel Xeon).", "search for low forms with the learned potential PET-MAD and D3(BJ) (126 atoms): 2,419 s on 32 vCPUs (AMD EPYC).", "rev-vdW-DF2 single point in our DFT code, with a search for lower electronic states, 4 runs (122 to 150 atoms): 57 to 161 s each on 16 vCPUs (AMD EPYC, AMD EPYC 9755, Intel Xeon).", "RPBE single point in our DFT code, with a search for lower electronic states, 4 runs (122 to 150 atoms): 89 to 200 s each on 16 vCPUs (AMD EPYC 9755, Intel Xeon).", "HSE06-D3(BJ) single point in our DFT code, with a search for lower electronic states (126 atoms): 28 s on one H200.", "ωB97M-V single point in our DFT code, with a search for lower electronic states (126 atoms): 46 s on one H200.", "HSE06-D3(BJ) single point in our DFT code, with a search for lower electronic states, 3 runs (122 to 150 atoms): 22 to 25 s each on one H100.", "ωB97M-V single point in our DFT code, with a search for lower electronic states, 3 runs (122 to 150 atoms): 57 to 62 s each on one H100.", "search for a molecule's low forms with the learned potential OrbMol-v2, 6 runs (2 to 28 atoms): 13 to 179 s each on 8 vCPUs (AMD EPYC, Intel Xeon).", "r²SCAN+rVV10 relaxation of a molecule in our DFT code, with the learned potential OrbMol-v2 choosing the steps, 7 runs (2 to 28 atoms): 12 to 51 s each on 16 vCPUs (AMD EPYC).", "r²SCAN+rVV10 single point of a molecule in our DFT code, with a search for lower electronic states, 3 runs (2 to 10 atoms): 32 to 41 s each on 8 vCPUs (AMD EPYC).", "rev-vdW-DF2 single point of a molecule in our DFT code, with a search for lower electronic states, 3 runs (2 to 10 atoms): 18 to 26 s each on 8 vCPUs (AMD EPYC).", "RPBE single point of a molecule in our DFT code, with a search for lower electronic states, 3 runs (2 to 10 atoms): 9 to 13 s each on 8 vCPUs (AMD EPYC).", "HSE06-D3(BJ) single point of a molecule in our DFT code, with a search for lower electronic states, 3 runs (2 to 10 atoms): 19 to 29 s each on 8 vCPUs (AMD EPYC).", "ωB97M-V single point of a molecule in our DFT code, with a search for lower electronic states, 3 runs (2 to 10 atoms): 66 to 103 s each on 8 vCPUs (AMD EPYC).", "r²SCAN+rVV10 single point of a molecule in our DFT code, with a search for lower electronic states, 4 runs (20 to 28 atoms): 36 to 58 s each on 16 vCPUs (AMD EPYC).", "rev-vdW-DF2 single point of a molecule in our DFT code, with a search for lower electronic states, 3 runs (20 to 28 atoms): 24 to 25 s each on 16 vCPUs (AMD EPYC).", "RPBE single point of a molecule in our DFT code, with a search for lower electronic states, 3 runs (20 to 28 atoms): 15 to 17 s each on 16 vCPUs (AMD EPYC).", "HSE06-D3(BJ) single point of a molecule in our DFT code, with a search for lower electronic states, 3 runs (20 to 28 atoms): 13 to 15 s each on one H200.", "ωB97M-V single point of a molecule in our DFT code, with a search for lower electronic states, 3 runs (20 to 28 atoms): 17 to 29 s each on one H200."]}